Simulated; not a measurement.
{"formula": "Sr2Cu4GaSn3", "space_group": "P-4m2", "property": "plasma frequency and Fermi velocity", "method": {"name": "r²SCAN", "program": "The DFT code and BoltzTraP2 26.3.1", "known_error": "In our tests on 28 metals, its plasma frequencies missed the measured ones by 13% in the median and were mostly too high, most of all in the magnets Fe and FeSn, at 1.7 and 2.6 times the measured."}, "notes": ["BoltzTraP2 interpolated the bands from 637 irreducible k-points. The sums over the Fermi surface are at 300 K, without spin–orbit coupling. The plasma frequency is Drude's, unscreened. All electrons are taken to have one mean free path λ, which isn't calculated. Correlations that make electrons heavier are left out."], "structure": {"cell": {"a": 4.453, "c": 10.7}, "sites": [["Sr", "2g", 0, 0.5, 0.2483], ["Cu", "1a", 0, 0, 0], ["Cu", "1b", 0.5, 0.5, 0], ["Cu", "2g", 0, 0.5, 0.6268], ["Ga", "1c", 0.5, 0.5, 0.5], ["Sn", "1d", 0, 0, 0.5], ["Sn", "2g", 0, 0.5, 0.8724]], "relaxed_in": "r²SCAN", "starting_structure": "a calculated one from the Alexandria database"}, "values": {"plasma_frequency_eV": 5.48, "rms_fermi_velocity_1e5_m_per_s": 7.82, "resistivity_times_mean_free_path_1e-16_ohm_m2": 13.3, "lowest_plasma_frequency_eV": 4.89, "highest_plasma_frequency_eV": 5.75, "resistivity_times_mean_free_path_along_best_axis_1e-16_ohm_m2": 11.8, "resistivity_times_mean_free_path_along_worst_axis_1e-16_ohm_m2": 17.9}, "ground_state": {"method": "r²SCAN", "program": "dft", "energy_above_hull_meV_per_atom": 42, "magnetic_order": "none"}, "notes_on_the_results": {"notes": ["The plasma frequency is 5.75 eV in the ab plane and 4.89 along c, with a root mean square of 5.48. On their own k-mesh, these sums have 0.40 states per eV and atom at the Fermi level.", "The resistivity times λ is 11.8 × 10⁻¹⁶ Ω m² in the ab plane and 17.9 along c, with a harmonic mean of 13.3."]}, "run_times": {"this_property": ["r²SCAN single point with band energies (10 atoms, 200 k-points, bands at 50 k-points): 35 s on 4 vCPUs (AMD EPYC).", "r²SCAN single point with band energies, 6 runs (10 atoms, 200 k-points): from 16 s (bands at 105 k-points) to 38 s (bands at 320 k-points) on 16 vCPUs (AMD EPYC), summing to 3.0 min.", "BoltzTraP2, band interpolation and Boltzmann transport, 4 runs (10 atoms, 6 bands): from 7 s (252 irreducible k-points) to 9 s (637 irreducible k-points) on 4 vCPUs (AMD EPYC), summing to 32 s.", "Together these used 52 vCPU-minutes."]}}